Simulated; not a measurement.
{"formula": "CoP", "space_group": "Pnma", "property": "relaxed structure and ground state", "method": {"name": "r²SCAN", "program": "dft", "in_general": "The crystal is relaxed with density functional theory in a plane-wave PAW code, using r²SCAN, a meta-GGA functional, with spin. DFT starts from a learned potential's guess (PET-MAD or PET-OMat) where that lies near the starting structure, and from the starting structure too where the guess goes far. A few collinear magnetic orders are tried wherever a moment survives, and the relaxation keeps the starting symmetry unless such an order lowers it. All this is at 0 K, for perfectly ordered crystals, without zero-point energy, spin–orbit coupling, a Hubbard U or long-range dispersion forces.", "caveats": ["In our tests r²SCAN made most magnetic metals' net moments too large, a few by over half. A weak moment can be several times too large, and even a large one may not be real.", "r²SCAN puts the magnetic metals Cr, Fe and Co too low in energy beside many of their compounds, so one that has been made can seem unstable, most of all where that element is among its competing phases. In our tests, the formation energies of CoSb, Co₂P, Zr₂Co, HfCo₂, FeGe, FeSi and Cr₃Si lay about 0.1 to 0.2 eV per atom above measured ones, but those of Pt's alloys with Cr or Fe (CrPt₃, FePt, FePt₃ and Fe₃Pt) lay about as far below."]}, "notes": ["r²SCAN puts the magnetic metals Cr, Fe and Co too low in energy beside many of their compounds, so one that has been made can seem unstable, most of all where that element is among its competing phases. In our tests, the formation energies of CoSb, Co₂P, Zr₂Co, HfCo₂, FeGe, FeSi and Cr₃Si lay about 0.1 to 0.2 eV per atom above measured ones, but those of Pt's alloys with Cr or Fe (CrPt₃, FePt, FePt₃ and Fe₃Pt) lay about as far below.", "In our tests r²SCAN made most magnetic metals' net moments too large, a few by over half. A weak moment can be several times too large, and even a large one may not be real."], "caution": "Some of these results are doubtful; see the notes after them.", "structure": {"cell": {"a": 5.004, "b": 3.259, "c": 5.546}, "sites": [["Co", "4c", -0.0015, 0.25, 0.2014], ["P", "4c", 0.1923, 0.25, 0.581]], "relaxed_in": "r²SCAN", "starting_structure": "a measured one from the Crystallography Open Database", "before_relaxation": {"space_group": "Pnma", "cell": {"a": 5.076, "b": 3.281, "c": 5.599}, "sites": [["Co", "4c", 0.005, 0.25, 0.2], ["P", "4c", 0.19, 0.25, 0.57]]}}, "values": {"volume_Å3_per_atom": 11.3, "density_g_per_cm3": 6.6, "formation_energy_eV_per_atom": -0.505, "cohesive_energy_eV_per_atom": 4.56, "band_gap_eV": 0.0, "magnetic_order": "ferromagnetic", "net_spin_moment_μB_per_formula_unit": 0.29, "largest_atomic_spin_moment_μB": 0.31}, "measured": ["Measured at an unlisted temperature: a = 5.076 Å, b = 3.281 Å and c = 5.599 Å (Wyckoff, Crystal Structures, volume 1, 1963; COD 9008928). The relaxed volume is 3.0% smaller. In the measured cell, the relaxed fractional coordinates put every atom within 0.07 Å of its measured place."], "notes_on_the_results": {"notes": ["Relaxed CoP: space group Pnma, 8 atoms in the primitive cell, 11.30 Å³ per atom, 6.60 g/cm³", "Neighbours: Co has 6 P at 2.19 to 2.34 Å and 4 Co (2 at 2.56 and 2 at 2.77 Å) [CoP₆ octahedron, angles 72 to 105°]. P has 6 Co at 2.19 to 2.34 Å.", "Formation energy: −0.505 eV per atom, from ferromagnetic fcc Co (space group Fm-3m, lower in r²SCAN than its usual form) and black P (space group Cmce; measured enthalpies usually start from red P or else from white P, which lies higher).", "Magnetism: ferromagnetic, with a net moment of 0.29 μB per formula unit (μ₀M = 0.151 T). The moments within atomic spheres, whose radii are about 0.4 of each atom's shortest bond and so grow with it, are Co 0.31 μB. DFT often gives a metal weak moments that the real one lacks, so these may not be real.", "This is the lowest state found from 13 collinear starts. On the structure relaxed from parallel spins, rougher runs with fewer k-points give the states these energies in meV per Co, by the share of Co–Co pairs that are opposed: parallel, 0; half at 2.77 Å and all at 5.55 Å, +8.7; half at 2.77 Å and none at 5.55 Å, +10.6; no moments, +13.1. With each relaxed and with the full k-points, the best other state lies 6.6 meV per Co higher.", "Band gap (r²SCAN): none, so it is a metal. The density of states at the Fermi level, averaged over about 0.1 eV, is 0.31 per eV per atom. Its spin polarisation is 53%, in favour of the majority spin."]}, "run_times": {"this_calculation": ["r²SCAN single point, 14 runs: from 7 s (8 atoms, 90 k-points, spin-polarised) to 67 s (16 atoms, 192 k-points, spin-polarised, light settings) on 4 vCPUs, summing to 4.7 min.", "r²SCAN single point, 2 runs (16 atoms, spin-polarised, light settings): 5 s (200 k-points) and 7 s (192 k-points) on 16 vCPUs (AMD EPYC).", "r²SCAN single point (16 atoms, 192 k-points, spin-polarised, light settings): 3 s on one H100 GPU.", "r²SCAN relaxation, 2 runs (8 atoms, 400 k-points, 6 steps): 16 s and 29 s (spin-polarised) on 4 vCPUs (Intel Xeon 6975P-C).", "r²SCAN relaxation, 4 runs (16 atoms, spin-polarised): from 14 s (240 k-points, 6 steps) to 38 s (504 k-points, 4 steps) on 16 vCPUs (AMD EPYC), summing to 89 s.", "r²SCAN relaxation, 2 runs (16 atoms, spin-polarised): 4 s (200 k-points, 3 steps) and 4 s (504 k-points, 4 steps) on one H100 GPU.", "r²SCAN single point, 2 runs (8 atoms, 360 k-points, spin-polarised, light settings): 73 s to 1.7 min each on 4 vCPUs (Intel Xeon).", "r²SCAN single point with band energies (8 atoms, 1,008 k-points, bands at 405 k-points, spin-polarised): 28 s on 16 vCPUs (Intel Xeon).", "Together these used 68 vCPU-minutes and 11 s of an H100."]}}